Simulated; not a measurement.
{"series": "Scattering at the faces of Cr3Si (A15), flat and bare", "what_changes": "the face", "about": "These values are gathered from the members' own records, and the series may have further members that aren't given here. A pair of members is compared in the methods that have both. The methods disagree on it if two put it in opposite orders, each by more than any stated margin, and it's otherwise too close to tell if one is within that margin. Signs are counted likewise. A percentage is null where the mean size is within the margin. Agreement between methods doesn't show that they're right.", "quantities": [{"quantity": "drift_lost", "methods_and_checks": ["Plane-wave PAW DFT in the DFT code gave the probabilities with which the face reflects each Bloch state at the Fermi level of a half-infinite crystal into each other one. Boltzmann's equation then gave what that costs a current along the face, with the crystal's own band velocities and one mean free path for all states. Nothing is fitted. Each face is flat, and was relaxed in r²SCAN in its smallest repeat. All methods share those structures. Faces and their endings were chosen by their geometry, and not by their energies. drift_lost is 0 for a face that keeps every electron's velocity along it, and 1 for a diffuse one, and it passes 1 where electrons are turned back. One minus it is the specularity that gives a thick film the same resistivity under Fuchs' boundary condition on this crystal's own Fermi surface. That isn't the one that the free-electron formula would fit, nor the share that keeps its wavevector. The added resistivity times the thickness is for one such face on a film that is much thicker than the mean free path, and doesn't depend on that path. Both are means over the current's directions in the face, unless one is named. A point defect's cross-section is the rise in drift_lost over the flat bare face's, times the area for each defect. The atoms are frozen. Left out are roughness on scales beyond the cell, any conduction by surface states or by a covering layer itself, collisions while an electron lingers at the face, and a thin film's own quantised bands. This method missed its lab check. The main method differed from 14 measured rises in resistivity of thin single-crystal films, of 6 elemental metals, by a factor of 1.8 on average (all too low), with a guessed roughness or cover and the other face diffuse. In the one magnet it was over fourfold too low. It differed from 12 measured effects of covering or roughening a face by a factor of 2.0 on average, and on differences between one metal's covers did hardly better than predicting none. Nearly all of those measurements are from one laboratory. No compound has a firm check. Earlier calculations of scattering at faces missed too. For adsorbates in eight small cells, a cutoff of 570 eV, a thicker slab and a denser self-consistent mesh each moved drift_lost by at most 1.5%, four times the summed k-points by at most 3% (but one bare face's by 7%), and a deeper and finer relaxation by at most 6%. Cells 1.5 times as wide moved it by at most 3% for four rough faces and by +13% for an oxidised one, and raised four lone adsorbates' cross-sections by 0 to 23%. A smearing of 0.2 eV can itself change a face's reflections. Quantum wave packets, in tight-binding models fitted to DFT, were run on wide unrelaxed films 4 to 10 nm thick, with a lifetime of 15 fs. Their rise over the bulk's resistivity was the following multiple of this model's for the same finite film: 1.07 to 1.4 for rough Cu(111) and Cu(100), 1.4 to 1.6 for rough Rh(111), 1.6 to 2.4 for rough Mo(100), 0.8 to 0.9 for flat Cu(111), 1.2 to 1.3 for flat Rh(111), and 1.6 to 1.9 for flat Mo(100). On flat Cu(100) they gave a rise of 2 to 4%, where this model gives under 0.5%."], "members": [{"member": "Cr3Si(100), ending in Cr and Si"}, {"member": "Cr3Si(110), ending in Si"}]}, {"quantity": "one face's added resistivity times the film's thickness, in µΩ cm nm", "methods_and_checks": ["Plane-wave PAW DFT in the DFT code gave the probabilities with which the face reflects each Bloch state at the Fermi level of a half-infinite crystal into each other one. Boltzmann's equation then gave what that costs a current along the face, with the crystal's own band velocities and one mean free path for all states. Nothing is fitted. Each face is flat, and was relaxed in r²SCAN in its smallest repeat. All methods share those structures. Faces and their endings were chosen by their geometry, and not by their energies. drift_lost is 0 for a face that keeps every electron's velocity along it, and 1 for a diffuse one, and it passes 1 where electrons are turned back. One minus it is the specularity that gives a thick film the same resistivity under Fuchs' boundary condition on this crystal's own Fermi surface. That isn't the one that the free-electron formula would fit, nor the share that keeps its wavevector. The added resistivity times the thickness is for one such face on a film that is much thicker than the mean free path, and doesn't depend on that path. Both are means over the current's directions in the face, unless one is named. A point defect's cross-section is the rise in drift_lost over the flat bare face's, times the area for each defect. The atoms are frozen. Left out are roughness on scales beyond the cell, any conduction by surface states or by a covering layer itself, collisions while an electron lingers at the face, and a thin film's own quantised bands. This method missed its lab check. The main method differed from 14 measured rises in resistivity of thin single-crystal films, of 6 elemental metals, by a factor of 1.8 on average (all too low), with a guessed roughness or cover and the other face diffuse. In the one magnet it was over fourfold too low. It differed from 12 measured effects of covering or roughening a face by a factor of 2.0 on average, and on differences between one metal's covers did hardly better than predicting none. Nearly all of those measurements are from one laboratory. No compound has a firm check. Earlier calculations of scattering at faces missed too. For adsorbates in eight small cells, a cutoff of 570 eV, a thicker slab and a denser self-consistent mesh each moved drift_lost by at most 1.5%, four times the summed k-points by at most 3% (but one bare face's by 7%), and a deeper and finer relaxation by at most 6%. Cells 1.5 times as wide moved it by at most 3% for four rough faces and by +13% for an oxidised one, and raised four lone adsorbates' cross-sections by 0 to 23%. A smearing of 0.2 eV can itself change a face's reflections. Quantum wave packets, in tight-binding models fitted to DFT, were run on wide unrelaxed films 4 to 10 nm thick, with a lifetime of 15 fs. Their rise over the bulk's resistivity was the following multiple of this model's for the same finite film: 1.07 to 1.4 for rough Cu(111) and Cu(100), 1.4 to 1.6 for rough Rh(111), 1.6 to 2.4 for rough Mo(100), 0.8 to 0.9 for flat Cu(111), 1.2 to 1.3 for flat Rh(111), and 1.6 to 1.9 for flat Mo(100). On flat Cu(100) they gave a rise of 2 to 4%, where this model gives under 0.5%."], "members": [{"member": "Cr3Si(100), ending in Cr and Si"}, {"member": "Cr3Si(110), ending in Si"}]}]}